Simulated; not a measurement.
{"formula": "Y3Ru4Ga4", "space_group": "Immm", "property": "Bader charges", "method": {"name": "r²SCAN, with Bader's analysis of the density", "program": "our DFT code", "known_error": "In our tests on over 100 crystals, our DFT code's and VASP's mean charges of an element differed by 0.01 e in the median, and by about 0.3 e at most, in perchlorates, where our DFT code's match a calculation with all the electrons."}, "notes": ["Sites are numbered by element in the order of the structure's list, and are given only where an element's atoms differ by 0.05 e or more.", "A Bader charge is not an oxidation state: in a salt it's usually smaller, and in an alloy it also counts how the atoms share the space.", "Our own script averages the atoms' charges, and gives any maximum of the density on a bond between two like atoms of a non-metal or metalloid to those atoms.", "Electrons between the atoms, as in an electride, count as an atom's unless the density has a maximum there.", "The remaining notes are on the crystal's structure and ground state.", "r²SCAN can give a metal moments that are too large, or that the real one lacks, and can choose the wrong order."], "caution": "The crystal's structure or ground state is in some doubt; see the notes after the results.", "values": {"mean_charges_e": {"Y": 1.68, "Ru": -0.94, "Ga": -0.32}, "charges_of_unlike_sites_e": {"Y1": 1.63, "Y2": 1.7, "Ru1": -0.56, "Ru2": -1.32, "Ga1": -0.46, "Ga2": -0.18}, "mean_basin_volumes_Å3": {"Y": 15.1, "Ru": 21.8, "Ga": 17.7}}, "structure": {"cell": {"a": 3.548, "b": 4.306, "c": 26.622}, "sites": [["Y", "2a", 0, 0, 0], ["Y", "4j", 0.5, 0, 0.3551], ["Ru", "4i", 0, 0, 0.2555], ["Ru", "4j", 0.5, 0, 0.095], ["Ga", "4i", 0, 0, 0.45], ["Ga", "4j", 0.5, 0, 0.1896]], "relaxed_in": "r²SCAN", "starting_structure": "a calculated one from the Alexandria database"}, "ground_state": {"method": "r²SCAN", "program": "our DFT code", "energy_above_hull_meV_per_atom": 85, "magnetic_order": "ferromagnetic", "kind_of_order_is_decided_in_this_method": false}, "notes_on_the_results": {"notes": ["The remaining notes are on the crystal's structure and ground state.", "The crystal's relaxation began in space group C2/m with 11 atoms in the primitive cell, and ended within 0.03 Å of the higher symmetry of space group Immm.", "The magnetic order is undecided, since the lowest states are too close to rank with confidence.", "The ground state leaves out spin–orbit coupling, which is strong on Ru, and can change or remove the moments, and with them the order and any gap."]}, "run_times": {"this_property": ["Our DFT code, r²SCAN single point with Bader charges (11 atoms, 448 k-points, spin-polarised): 70 s on 16 vCPUs (Intel Xeon)."]}}